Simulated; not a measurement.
{"formula": "NaRaH3", "space_group": "Pm-3m", "property": "refractive index and optical absorption", "method": {"name": "r²SCAN by independent particles, moved to HSE06's gap, without excitons, local fields, phonons or spin–orbit coupling", "program": "dft", "known_error": "In our tests on 54 crystals with direct gaps over 1.2 eV, it missed the refractive index measured below the gap by 3% on average, while Abbe numbers were about a quarter too high, and absorption near the edge was often only half the measured."}, "notes": ["The onsets share the error of HSE06's gap. In our tests on 150 semiconductors to which it gave 1 to 4 eV, HSE06 missed the measured gap by 0.3 eV on average, and was up to about 1 eV too narrow in ionic ones.", "The remaining notes are on the crystal's structure and ground state.", "Nearly all the compounds of Ra from which the hull is built are copies of like elements' compounds, so a missing competing phase is likelier than usual.", "The gap in r²SCAN is typically 20 to 30% too narrow, by our tests."], "caution": "Some of these results are doubtful; see the notes after them.", "structure": {"cell": {"a": 4.338}, "sites": [["Na", "1a", 0, 0, 0], ["Ra", "1b", 0.5, 0.5, 0.5], ["H", "3d", 0.5, 0, 0]], "relaxed_in": "r²SCAN", "starting_structure": "a guess, made by putting other elements into another crystal's structure, with its cell estimated from like compounds, by learned potentials and a fit to DFT's volumes"}, "values": {"refractive_index_at_long_wavelengths": 1.96, "electronic_permittivity": 3.82, "refractive_index_at_589_nm": 2.03, "abbe_number": 16, "onset_of_direct_absorption_at_1_per_μm_eV": 3.95, "onset_above_band_gap_eV": 0.76, "onset_of_direct_absorption_at_10_per_μm_eV": 4.18, "direct_absorption_at_589_nm_per_μm": 0, "efficiency_of_an_ideal_solar_cell_0.5_μm_thick_by_direct_absorption_percent": 0.0}, "ground_state": {"method": "r²SCAN", "program": "dft", "energy_above_hull_meV_per_atom": 0, "magnetic_order": "none"}, "notes_on_the_results": {"notes": ["Every transition is moved up by 0.47 eV, which makes the least direct gap 3.95 eV, as in HSE06. The band gap in HSE06 is 3.19 eV, and without phonons nothing is absorbed between the two.", "The transition across r²SCAN's least direct gap, at M, is allowed: its Kane energy 2|p|²/m is 4.56 eV, as a mean over polarisations. That is summed over the 2 transitions within about 0.03 eV of the lowest.", "Up to 11 eV, the mean ε₂, smoothed by 0.1 eV, has peaks of 7.1 at 5.8 eV, 7.1 at 6.8 eV and 1.2 at 10.2 eV.", "Sunlight (AM1.5G) offers 1.1 mA/cm² above the band gap of 3.19 eV, of which a film 500 nm thick on a mirror, with no reflection at its front, absorbs 0.0 by direct transitions. With only the radiative loss of a perfect absorber with that gap, a film's efficiency would be 0.0%. With so indirect a gap a real film also absorbs with a phonon's help, as silicon does, and could be far more efficient.", "Spin–orbit coupling, which is left out, narrows the least direct gap by 0.19 eV, and may move the onsets by as much."]}, "run_times": {"this_property": ["HSE06 single point with band energies (5 atoms, 108 k-points, bands at 1 k-point): 6 s on 16 vCPUs (Intel Xeon).", "r²SCAN single point with independent-particle optics, 2 runs (5 atoms, 256 k-points): 6 s (1 k-point for the optics, 15 empty bands) and 15 s (23 empty bands, k·p interpolation between the k-points) on 4 vCPUs (Intel Xeon).", "Together these used 3.0 vCPU-minutes."]}}